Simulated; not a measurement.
{"formula": "C4H6ClLiO6", "space_group": "P-1", "property": "Bader charges", "method": {"name": "r²SCAN+rVV10, with Bader's analysis of the density", "program": "our DFT code", "known_error": "In our tests on over 100 crystals, our DFT code's and VASP's mean charges of an element differed by 0.01 e in the median, and by about 0.3 e at most, in perchlorates, where our DFT code's match a calculation with all the electrons."}, "notes": ["Sites are numbered by element in the order of the structure's list, and are given only where an element's atoms differ by 0.05 e or more.", "A Bader charge is not an oxidation state: in a salt it's usually smaller, and in an alloy it also counts how the atoms share the space.", "Our own script averages the atoms' charges, and gives any maximum of the density on a bond between two like atoms of a non-metal or metalloid to those atoms.", "The remaining notes are on the crystal's structure and ground state.", "The gap in r²SCAN+rVV10 is typically 20 to 30% too narrow, by our tests."], "structure": {"cell": {"a": 4.95, "b": 7.868, "c": 9.58, "alpha": 88.69, "beta": 81.65, "gamma": 73.31}, "sites": [["Li", "2i", 0.0702, 0.1236, 0.4063], ["H", "2i", -0.0015, 0.2229, 0.0316], ["H", "2i", 0.0212, 0.4683, 0.8745], ["H", "2i", 0.1891, 0.3955, 0.6252], ["H", "2i", 0.3311, 0.0861, 0.9445], ["H", "2i", 0.3895, 0.3788, 0.8855], ["H", "2i", 0.4621, 0.209, 0.6644], ["C", "2i", 0.0572, 0.171, 0.706], ["C", "2i", 0.1394, 0.1927, 0.9319], ["C", "2i", 0.2039, 0.3504, 0.8544], ["C", "2i", 0.2441, 0.2903, 0.7007], ["O", "2i", 0.0108, 0.8781, 0.1643], ["O", "2i", 0.0303, 0.8844, 0.3926], ["O", "2i", 0.1848, 0.7171, 0.7022], ["O", "2i", 0.3371, 0.4606, 0.3497], ["O", "2i", 0.4485, 0.1468, 0.3584], ["O", "2i", 0.4919, 0.2879, 0.1383], ["Cl", "2i", 0.4806, 0.7026, 0.7151]], "relaxed_in": "r²SCAN+rVV10", "starting_structure": "a measured one from the Crystallography Open Database"}, "values": {"mean_charges_e": {"Li": 0.91, "H": 0.08, "C": 0.5, "O": -1.12, "Cl": 3.35}, "charges_of_unlike_sites_e": {"H1": 0.1, "H2": 0.04, "H3": 0.11, "H4": 0.06, "H5": 0.06, "H6": 0.09, "C1": 1.62, "C2": 0.38, "C3": 0.02, "C4": 0.0, "O1": -1.13, "O2": -1.33, "O3": -1.09, "O4": -1.06, "O5": -1.07, "O6": -1.06}, "mean_basin_volumes_Å3": {"Li": 3.1, "H": 6.2, "C": 7.5, "O": 16.7, "Cl": 5.3}}, "ground_state": {"method": "r²SCAN+rVV10", "program": "our DFT code", "energy_above_hull_meV_per_atom": 595, "magnetic_order": "none"}, "run_times": {"this_property": ["Our DFT code, r²SCAN+rVV10 single point with Bader charges (36 atoms, 112 k-points): 26 s on 16 vCPUs (AMD EPYC)."]}}